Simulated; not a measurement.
{"formula": "Sr3Al2ZrO8", "space_group": "P-3m1", "property": "Bader charges", "method": {"name": "r²SCAN, with Bader's analysis of the density", "program": "our DFT code", "known_error": "In our tests on over 100 crystals, our DFT code's and VASP's mean charges of an element differed by 0.01 e in the median, and by about 0.3 e at most, in perchlorates, where our DFT code's match a calculation with all the electrons."}, "notes": ["Sites are numbered by element in the order of the structure's list, and are given only where an element's atoms differ by 0.05 e or more.", "A Bader charge is not an oxidation state: in a salt it's usually smaller, and in an alloy it also counts how the atoms share the space.", "Our own script averages the atoms' charges, and gives any maximum of the density on a bond between two like atoms of a non-metal or metalloid to those atoms.", "The remaining notes are on the crystal's structure and ground state.", "The gap in r²SCAN is typically 20 to 30% too narrow, by our tests."], "structure": {"cell": {"a": 5.635, "c": 7.092}, "sites": [["Sr", "1a", 0, 0, 0], ["Sr", "2d", "1/3", "2/3", 0.3432], ["Al", "2d", "1/3", "2/3", 0.7883], ["Zr", "1b", 0, 0, 0.5], ["O", "2d", "1/3", "2/3", 0.0267], ["O", "6i", 0.17, 0.83, 0.6767]], "relaxed_in": "r²SCAN", "starting_structure": "a calculated one from the Alexandria database"}, "values": {"mean_charges_e": {"Sr": 1.62, "Al": 2.55, "Zr": 2.66, "O": -1.58}, "charges_of_unlike_sites_e": {"Sr1": 1.68, "Sr2": 1.59, "O1": -1.62, "O2": -1.56}, "mean_basin_volumes_Å3": {"Sr": 17.0, "Al": 3.5, "Zr": 9.6, "O": 15.9}}, "ground_state": {"method": "r²SCAN", "program": "our DFT code", "energy_above_hull_meV_per_atom": 71, "magnetic_order": "none"}, "run_times": {"this_property": ["Our DFT code, r²SCAN single point with Bader charges (14 atoms, 243 k-points): 17 s on 4 vCPUs (AMD EPYC)."]}}